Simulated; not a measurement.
{"formula": "Y7Ta3O18", "space_group": "P-1", "property": "spin–orbit splittings at the band edges", "method": {"name": "r²SCAN with spin–orbit coupling", "program": "dft", "known_error": "In our tests on 11 semiconductors with no atom heavier than tellurium, r²SCAN's split-off energies were typically 5% under the measured ones (in Carrier and Wei, arXiv:cond-mat/0403409), while its gaps are usually too narrow, and its spin splittings have had only one test against measurement (Sakano et al., arXiv:1205.3005)."}, "notes": ["The bands, and so the gap, were made self-consistent with spin–orbit coupling, with no atom moved.", "The crystal has an inversion, which with time reversal keeps every level twofold, so no band's spins are split.", "Coordinates of k are in the reciprocal axes of the conventional cell.", "The remaining notes are on the crystal's structure and ground state.", "In a wide-gap oxide of Ti, V, Nb, Ta, Mo or W, the gap in r²SCAN is typically 0 to 15% below the measured edge of absorption, by our tests."], "structure": {"cell": {"a": 6.388, "b": 6.382, "c": 18.588, "alpha": 89.93, "beta": 90.02, "gamma": 70.53}, "sites": [["Y", "1a", 0, 0, 0], ["Y", "1g", 0, 0.5, 0.5], ["Y", "2i", -0.0052, 0.0098, 0.3945], ["Y", "2i", -0.0179, 0.017, 0.8012], ["Y", "2i", 0.0316, 0.5038, 0.3015], ["Y", "2i", 0.0347, 0.5016, 0.899], ["Y", "2i", 0.5005, 0.9641, 0.0996], ["Y", "2i", 0.4966, 0.9685, 0.7002], ["Ta", "1e", 0.5, 0.5, 0], ["Ta", "1f", 0.5, 0, 0.5], ["Ta", "2i", 0.4977, 0.5009, 0.4113], ["Ta", "2i", 0.5017, 0.4967, 0.2039], ["O", "2i", 0.1305, 0.1296, 0.0992], ["O", "2i", 0.1301, 0.1282, 0.7052], ["O", "2i", 0.1398, 0.138, 0.3019], ["O", "2i", 0.1362, 0.1375, 0.899], ["O", "2i", 0.1567, 0.623, 0.4061], ["O", "2i", 0.1708, 0.1119, 0.4907], ["O", "2i", 0.1751, 0.5735, 0.1905], ["O", "2i", 0.178, 0.5706, 0.013], ["O", "2i", 0.1797, 0.5715, 0.7854], ["O", "2i", 0.1762, 0.5826, 0.606], ["O", "2i", 0.4037, 0.3695, 0.4987], ["O", "2i", 0.4, 0.8565, 0.5922], ["O", "2i", 0.4185, 0.8254, 0.2121], ["O", "2i", 0.4251, 0.8234, 0.9877], ["O", "2i", 0.4436, 0.8158, 0.8126], ["O", "2i", 0.4349, 0.4369, 0.8987], ["O", "2i", 0.4499, 0.8258, 0.3956], ["O", "2i", 0.4436, 0.4387, 0.3064]], "relaxed_in": "r²SCAN", "starting_structure": "a calculated one from the Materials Project"}, "values": {"r²SCAN_gap_without_the_coupling_eV": 3.45, "r²SCAN_gap_with_the_coupling_eV": 3.43, "valence_top_at": "zone-boundary point k = (0.5, 0.5, 0)", "conduction_bottom_at": "Γ", "valence_spin_splitting_meV": 0, "valence_spin_splitting_coefficient_α_eV_Å": 0, "conduction_spin_splitting_meV": 0, "conduction_spin_splitting_coefficient_α_eV_Å": 0}, "ground_state": {"method": "r²SCAN", "program": "dft", "energy_above_hull_meV_per_atom": 30, "magnetic_order": "none"}, "notes_on_the_results": {"notes": ["Without the coupling, neither edge is a threefold level that lies clear of the other bands, so no split-off energy is given."]}, "run_times": {"this_property": ["r²SCAN+SOC single point with band energies (56 atoms, 16 k-points, with a search for the band edges over many further k-points): 90 s on 16 vCPUs (AMD EPYC)."]}}